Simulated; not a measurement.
{"formula": "RbAgCuF6", "space_group": "C2", "property": "relaxed structure and formation energy", "method": {"name": "r²SCAN", "program": "dft", "known_error": "On oxides and halides in our tests, it missed measured formation enthalpies by 0.07 eV per atom and volumes by 1% on average. Its competing phases and elements may have used any of our builds. Put on one zero, their energies agreed within 0.13 meV per atom in nine of ten, but about one magnetic run in fifty ended in another state."}, "notes": ["The hull is built from a list of measured and predicted phases of these elements, in the same method. Most of those were relaxed by a learned potential and then loosely by DFT, which in a few left the potential's cell as it was.", "In our tests the cohesive energies of 22 transition metals missed by 0.4 eV per atom on average, and a compound carries its elements' errors in proportion.", "A label such as F1 counts that element's sites, in the structure's order.", "The formation energy is relative to bcc Rb, fcc Ag, fcc Cu and F₂ molecules.", "Our list of phases has no other structure of this formula, so none was compared.", "Its gap is called direct or indirect in the zone of the magnetic cell, which is twice as large as the crystal's primitive cell and folds its bands.", "r²SCAN can choose the wrong magnetic order, or give one to a crystal that really has none."], "caution": "Some of these results are doubtful; see the notes after them.", "values": {"formation_energy_eV_per_atom": -1.875, "energy_above_hull_meV_per_atom": 44, "cohesive_energy_eV_per_atom": 3.3, "band_gap_eV": 0.77, "gap_is_direct": false, "least_direct_gap_eV": 0.85, "density_g_per_cm3": 3.9, "volume_Å3_per_atom": 17.53, "magnetic_order": "antiferromagnetic", "kind_of_order_is_decided_in_this_method": false, "net_moment_μB_per_formula_unit": 0.0, "dimensions_of_bonding": 3, "is_polar": true, "nearest_neighbours_Å": {"Cu–F": 1.85, "Ag–F": 2.12, "Rb–F": 2.77}, "neighbours": {"Rb": "6 F (2 at 2.77, 2 at 2.81 and 2 at 2.83 Å) [RbF₆ octahedron, angles 79 to 112°]", "Ag": "6 F (2 at 2.12, 2 at 2.14 and 2 at 2.42 Å)", "Cu": "6 F (2 at 1.85, 2 at 1.92 and 2 at 1.93 Å) [CuF₆ octahedron, angles 82 to 96°]", "F1": "1 Cu at 1.93 Å, 1 Ag at 2.12 Å (Cu–F–Ag 102°) and 1 Rb at 2.81 Å", "F2": "1 Cu at 1.85 Å, 1 Ag at 2.42 Å (Cu–F–Ag 97°) and 1 Rb at 2.77 Å", "F3": "1 Cu at 1.92 Å, 1 Ag at 2.14 Å (Cu–F–Ag 105°) and 1 Rb at 2.83 Å"}, "shortest_distances_of_other_pairs_Å": {"Ag–Cu": 3.15}, "lowest_mixture_of_other_formulas": [{"formula": "RbCu2F6", "space_group": "Fd-3m", "share_of_atoms": 0.5, "formation_energy_eV_per_atom": -2.114, "structure_is_from": "Alexandria"}, {"formula": "RbAgF4", "space_group": "P2_1/c", "share_of_atoms": 0.333, "formation_energy_eV_per_atom": -1.921, "structure_is_by_analogy": true}, {"formula": "AgF2", "space_group": "Pbca", "share_of_atoms": 0.167, "formation_energy_eV_per_atom": -1.328, "structure_is_from": "the Materials Project"}], "energy_above_that_mixture_meV_per_atom": 44}, "structure": {"cell": {"a": 5.651, "b": 9.433, "c": 5.919, "beta": 91.24}, "sites": [["Rb", "2a", 0, 0, 0], ["Ag", "2b", 0, 0.3282, 0.5], ["Cu", "2b", 0, 0.6618, 0.5], ["F", "4c", 0.1222, 0.5079, 0.683], ["F", "4c", 0.1341, 0.7927, 0.6973], ["F", "4c", 0.2098, 0.1685, 0.6634]], "relaxed_in": "r²SCAN", "before_relaxation": {"source": "a calculated one from the Alexandria database", "space_group": "C2", "cell": {"a": 5.758, "b": 9.65, "c": 5.845, "beta": 90.61}, "sites": [["Rb", "2a", 0, 0, 0], ["Ag", "2b", 0, 0.3326, 0.5], ["Cu", "2b", 0, 0.6634, 0.5], ["F", "4c", 0.1197, 0.5108, 0.6931], ["F", "4c", 0.1419, 0.7953, 0.6978], ["F", "4c", 0.2069, 0.174, 0.6722]]}}, "notes_on_the_results": {"notes": ["DFT reaches this structure both by itself and after a learned potential has taken the relaxation's first steps. No distortion of lower symmetry was looked for, except any that an order of spins or orbitals brings, so the crystal may be unstable against one.", "The lowest orders that were compared lie within 1 meV per magnetic atom of each other, so in this method the crystal would order only below about 10 K, if at all, unless other pairs of spins couple more strongly.", "Through its 6 F, Ag shares edges with 3 Cu. Through its 6 F, Cu shares edges with 3 Ag. That count leaves out Rb.", "The magnetic order is undecided, since the lowest states are too close to rank with confidence.", "The gap depends on the order: in r²SCAN and on the same k-points, another state, with a net moment of 1.0 μB per formula unit, has a gap that is 0.16 eV wider.", "Without a U, the gap in r²SCAN of a compound with moments on an open d shell can be several times too narrow."]}, "run_times": {"relaxation_and_ground_state": ["The learned potential PET-MAD, first guess at the structure, which DFT may not use (9 atoms): 14 s on 4 vCPUs (AMD EPYC).", "r²SCAN single point, 8 runs (9 atoms): from 17 s (144 k-points, spin-polarised, light settings) to 60 s (180 k-points, spin-polarised, light settings) on 4 vCPUs (Intel Xeon), summing to 4.8 min.", "r²SCAN single point, 14 runs (spin-polarised): from 6 s (18 atoms, 64 k-points, light settings) to 35 s (18 atoms, 90 k-points, light settings) on 16 vCPUs, summing to 4.4 min.", "r²SCAN relaxation (9 atoms, 128 k-points, spin-polarised, 20 steps): 5.9 min on 16 vCPUs (Intel Xeon).", "r²SCAN relaxation, 3 runs (spin-polarised): from 11 s (9 atoms, 60 k-points, 6 steps) to 33 s (18 atoms, 60 k-points, 6 steps) on 16 vCPUs (Intel Xeon), summing to 67 s.", "r²SCAN single point with band energies, 2 runs (18 atoms, 120 k-points, spin-polarised): 28 s (bands at 59 k-points) and 63 s (bands at 150 k-points) on 16 vCPUs (Intel Xeon).", "Together these used 3.8 vCPU-hours."]}}